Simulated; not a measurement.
{"series": "Core levels after a step on α-cristobalite SiO₂(101) with 4.9 single silanols per nm²: first HfL₄ binds at O–H and loses L as HL; and in this step H₂Se replaces the grafted group's L with SeH, releasing HL", "what_changes": "the ligand L", "about": "These values are gathered from the members' own records, and the series may have further members that aren't given here. A pair of members is compared in the methods that have both. The methods disagree on it if two put it in opposite orders, each by more than any stated margin, and it's otherwise too close to tell if one is within that margin. Signs are counted likewise. A percentage is null where the mean size is within the margin. Agreement between methods doesn't show that they're right.", "quantities": [{"quantity": "Hf 4f7/2 binding energy from the clean face's vacuum level, in eV", "methods_and_checks": ["Plane-wave PAW DFT in VASP 6.6.1, as the difference of total energies with and without a core hole, corrected on a surface for the hole's periodic images. Each functional takes the same structure, which r²SCAN+rVV10 in our DFT code relaxed, mostly from a learned potential's proposal. Each element's binding energies are tied to one measured line, so the functionals' agreement on their size shows little, and it's their changes between members that test them. The runs have a frozen core, and on our test molecules r²SCAN's 2p shifts of Al, Si, P and S were on average 6 to 7% larger than all-electron PySCF's, by up to 0.6 eV, and some metals' were off by as large a share or more. A small shift whose initial- and final-state parts nearly cancel can be off by a larger one. A member with unlike atoms of an element gives the sort that its note names. Unless the quantity names an element, that atom can be of another element from one member to the next, as the one that binds comes first. Outside metals each face has its own zero, its vacuum level, so a change of binding energy between faces includes that of their potentials, and spectra wouldn't show it as it stands. Members can differ in their site and coverage, and their own records have the known errors."], "members": [{"member": "Cl", "note": "4f7/2 of Hf in Cl2HHfSe, bonded to 2 Cl and Se, and to 2 O of the surface; its sort is unchecked against measurements", "r²SCAN": 22.93, "HSE06": 22.94, "PBEsol": 22.55}, {"member": "NEtMe", "note": "4f7/2 of Hf in C6H17HfN2Se, bonded to 2 N and Se, and to 2 O of the surface; its own record has a doubt; its sort is unchecked against measurements", "r²SCAN": 21.02, "HSE06": 21.02, "PBEsol": 20.72}], "agreement": {"margin": 0.1, "all methods": {"on_each_member's_sign": {"agree": 2, "disagree": 0}, "on_each_pair's_order": {"agree": 1, "disagree": 0}}, "HSE06 against r²SCAN": {"on_each_member's_sign": {"agree": 2, "disagree": 0}, "on_each_pair's_order": {"agree": 1, "disagree": 0}, "mean_difference": 0.005, "mean_absolute_difference_as_percent_of_the_mean_size": 0.0, "mean_absolute_difference_in_changes_between_members_as_percent_of_their_mean_size": 0.5}, "PBEsol against r²SCAN": {"on_each_member's_sign": {"agree": 2, "disagree": 0}, "on_each_pair's_order": {"agree": 1, "disagree": 0}, "mean_difference": -0.34, "mean_absolute_difference_as_percent_of_the_mean_size": 1.5, "mean_absolute_difference_in_changes_between_members_as_percent_of_their_mean_size": 4.2}}}, {"quantity": "Se 3d5/2 binding energy from the clean face's vacuum level, in eV", "methods_and_checks": ["Plane-wave PAW DFT in VASP 6.6.1, as the difference of total energies with and without a core hole, corrected on a surface for the hole's periodic images. Each functional takes the same structure, which r²SCAN+rVV10 in our DFT code relaxed, mostly from a learned potential's proposal. Each element's binding energies are tied to one measured line, so the functionals' agreement on their size shows little, and it's their changes between members that test them. The runs have a frozen core, and on our test molecules r²SCAN's 2p shifts of Al, Si, P and S were on average 6 to 7% larger than all-electron PySCF's, by up to 0.6 eV, and some metals' were off by as large a share or more. A small shift whose initial- and final-state parts nearly cancel can be off by a larger one. A member with unlike atoms of an element gives the sort that its note names. Unless the quantity names an element, that atom can be of another element from one member to the next, as the one that binds comes first. Outside metals each face has its own zero, its vacuum level, so a change of binding energy between faces includes that of their potentials, and spectra wouldn't show it as it stands. Members can differ in their site and coverage, and their own records have the known errors."], "members": [{"member": "Cl", "note": "3d5/2 of Se in Cl2HHfSe, bonded to H and Hf; its sort is unchecked against measurements", "r²SCAN": 60.37, "HSE06": 60.42, "PBEsol": 60.14}, {"member": "NEtMe", "note": "3d5/2 of Se in C6H17HfN2Se, bonded to H and Hf; its own record has a doubt; its sort is unchecked against measurements", "r²SCAN": 59.95, "HSE06": 60.0, "PBEsol": 59.72}], "agreement": {"margin": 0.1, "all methods": {"on_each_member's_sign": {"agree": 2, "disagree": 0}, "on_each_pair's_order": {"agree": 1, "disagree": 0}}, "HSE06 against r²SCAN": {"on_each_member's_sign": {"agree": 2, "disagree": 0}, "on_each_pair's_order": {"agree": 1, "disagree": 0}, "mean_difference": 0.05, "mean_absolute_difference_as_percent_of_the_mean_size": 0.1, "mean_absolute_difference_in_changes_between_members_as_percent_of_their_mean_size": 0.0}, "PBEsol against r²SCAN": {"on_each_member's_sign": {"agree": 2, "disagree": 0}, "on_each_pair's_order": {"agree": 1, "disagree": 0}, "mean_difference": -0.23, "mean_absolute_difference_as_percent_of_the_mean_size": 0.4, "mean_absolute_difference_in_changes_between_members_as_percent_of_their_mean_size": 0.0}}}, {"quantity": "shift from the substrate's own line, of a surface atom that the species has changed, in eV", "methods_and_checks": ["Plane-wave PAW DFT in VASP 6.6.1, as the difference of total energies with and without a core hole, corrected on a surface for the hole's periodic images. Each functional takes the same structure, which r²SCAN+rVV10 in our DFT code relaxed, mostly from a learned potential's proposal. Each element's binding energies are tied to one measured line, so the functionals' agreement on their size shows little, and it's their changes between members that test them. The runs have a frozen core, and on our test molecules r²SCAN's 2p shifts of Al, Si, P and S were on average 6 to 7% larger than all-electron PySCF's, by up to 0.6 eV, and some metals' were off by as large a share or more. A small shift whose initial- and final-state parts nearly cancel can be off by a larger one. A member with unlike atoms of an element gives the sort that its note names. Unless the quantity names an element, that atom can be of another element from one member to the next, as the one that binds comes first. Outside metals each face has its own zero, its vacuum level, so a change of binding energy between faces includes that of their potentials, and spectra wouldn't show it as it stands. Members can differ in their site and coverage, and their own records have the known errors."], "members": [{"member": "Cl", "note": "1s of surface O bonded to Si, and to Hf of the species; its sort is unchecked against measurements", "r²SCAN": -0.82, "HSE06": -0.81, "PBEsol": -0.77}, {"member": "NEtMe", "note": "1s of surface O bonded to Si, and to Hf of the species; its own record has a doubt; its sort is unchecked against measurements", "r²SCAN": -1.6, "HSE06": -1.6, "PBEsol": -1.54}], "agreement": {"margin": 0.1, "all methods": {"on_each_member's_sign": {"agree": 2, "disagree": 0}, "on_each_pair's_order": {"agree": 1, "disagree": 0}}, "HSE06 against r²SCAN": {"on_each_member's_sign": {"agree": 2, "disagree": 0}, "on_each_pair's_order": {"agree": 1, "disagree": 0}, "mean_difference": 0.005, "mean_absolute_difference_as_percent_of_the_mean_size": 0.4, "mean_absolute_difference_in_changes_between_members_as_percent_of_their_mean_size": 1.3}, "PBEsol against r²SCAN": {"on_each_member's_sign": {"agree": 2, "disagree": 0}, "on_each_pair's_order": {"agree": 1, "disagree": 0}, "mean_difference": 0.055, "mean_absolute_difference_as_percent_of_the_mean_size": 4.5, "mean_absolute_difference_in_changes_between_members_as_percent_of_their_mean_size": 1.3}}}]}